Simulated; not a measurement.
{"formula": "Ba2Ga2Sn3", "space_group": "C2/m", "property": "relaxed structure and formation energy", "method": {"name": "r²SCAN", "program": "dft", "known_error": "On alloys and other crystals with few anions or none in our tests, it missed measured formation enthalpies by 0.05 eV per atom and volumes by 1.5% on average. Its competing phases and elements may have used any of our builds. Put on one zero, their energies agreed within 0.13 meV per atom in nine of ten, but about one magnetic run in fifty ended in another state."}, "notes": ["A learned potential took the relaxation's first steps, and DFT finished it. No distortion of lower symmetry was looked for, except any that an order of spins or orbitals brings, so the crystal may be unstable against one.", "The values with spin–orbit coupling rest on a further run, with no atom moved. All the others leave it out.", "The hull is built from a list of measured and predicted phases of these elements, in the same method. Most of those were relaxed by a learned potential and then loosely by DFT, which in a few left the potential's cell as it was.", "The states at the Fermi level are averaged over about 0.1 eV.", "A label such as Sn1 counts that element's sites, in the structure's order.", "The formation energy is relative to bcc Ba, α-Ga and grey Sn.", "Our list of phases has no other structure of this formula, so none was compared.", "r²SCAN puts grey tin, the reference for Sn, about 0.1 eV per atom too far below white tin, the metal (against the real difference in Mehl et al., arXiv:2010.07168). So a metal's formation energy can be about 0.1 eV too high for each Sn atom, as our fit to measured intermetallics also finds, with a wide scatter. That changes its energy above the hull only where elemental Sn is a competing phase."], "structure": {"cell": {"a": 13.404, "b": 4.518, "c": 7.245, "beta": 96.36}, "sites": [["Ba", "4i", 0.349, 0, 0.2701], ["Ga", "4i", 0.0627, 0, 0.3794], ["Sn", "2a", 0, 0, 0], ["Sn", "4i", 0.3591, 0, 0.774]], "relaxed_in": "r²SCAN", "before_relaxation": {"source": "a calculated one from the Alexandria database", "space_group": "C2/m", "cell": {"a": 13, "b": 4.648, "c": 7.344, "beta": 99.17}, "sites": [["Ba", "4i", 0.3498, 0, 0.2579], ["Ga", "4i", 0.0704, 0, 0.3918], ["Sn", "2a", 0, 0, 0], ["Sn", "4i", 0.3569, 0, 0.7617]]}}, "values": {"formation_energy_eV_per_atom": -0.565, "energy_above_hull_meV_per_atom": 64, "cohesive_energy_eV_per_atom": 3.36, "band_gap_eV": 0.0, "states_at_fermi_level_per_eV_per_atom": 0.34, "unenhanced_sommerfeld_coefficient_mJ_per_K2_per_mol_of_atoms": 0.79, "density_g_per_cm3": 5.87, "volume_Å3_per_atom": 31.14, "magnetic_order": "none", "formation_energy_with_spin_orbit_eV_per_atom": -0.566, "band_gap_with_spin_orbit_eV": 0.0, "states_at_fermi_level_with_spin_orbit_per_eV_per_atom": 0.34, "dimensions_of_bonding": 3, "is_polar": false, "nearest_neighbours_Å": {"Ga–Ga": 2.55, "Ga–Sn": 2.77, "Ba–Ga": 3.5}, "neighbours": {"Ba": "5 Ga (2 at 3.50, 2 at 3.67 and 1 at 4.00 Å) and 7 Sn at 3.58 to 3.96 Å", "Ga": "1 Ga at 2.55 Å, 3 Sn (2 at 2.77 and 1 at 2.78 Å) and 5 Ba (2 at 3.50, 2 at 3.67 and 1 at 4.00 Å)", "Sn1": "2 Ga at 2.78 Å (180° apart), 4 Sn at 3.27 Å and 4 Ba at 3.73 Å", "Sn2": "2 Ga at 2.77 Å (109° apart), 2 Sn at 3.27 Å and 4 Ba (2 at 3.58, 1 at 3.61 and 1 at 3.64 Å) [1 more Ba at 3.96 Å]"}, "lowest_mixture_of_other_formulas": [{"formula": "BaSn2", "space_group": "P-3m1", "share_of_atoms": 0.643, "formation_energy_eV_per_atom": -0.696, "structure_is_from": "the Materials Project"}, {"formula": "BaGa4", "space_group": "I4/mmm", "share_of_atoms": 0.357, "formation_energy_eV_per_atom": -0.509, "structure_is_from": "the Materials Project"}], "energy_above_that_mixture_meV_per_atom": 64}, "notes_on_the_results": {"notes": ["No moments survive from a start with parallel spins."]}, "run_times": {"relaxation_and_ground_state": ["The learned potential PET-MAD, first guess at the structure, which DFT may not use (7 atoms): 14 s on 4 vCPUs (AMD EPYC).", "r²SCAN single point, 3 runs (7 atoms): from 11 s (162 k-points, light settings) to 18 s (162 k-points, spin-polarised, light settings) on 4 vCPUs (AMD EPYC), summing to 47 s.", "r²SCAN single point (7 atoms, 480 k-points): 5 s on 16 vCPUs (AMD EPYC).", "r²SCAN relaxation (7 atoms, 200 k-points, 5 steps): 13 s on 16 vCPUs (AMD EPYC).", "r²SCAN single point with band energies (7 atoms, 225 k-points, bands at 316 k-points): 15 s on 16 vCPUs (AMD EPYC).", "r²SCAN single point with density of states (7 atoms, 96 k-points, 768-point k-mesh for the density of states): 17 s on 16 vCPUs (AMD EPYC).", "r²SCAN+SOC single point with density of states (7 atoms, 96 k-points, 768-point k-mesh for the density of states): 30 s on 16 vCPUs (AMD EPYC).", "Together these used 25 vCPU-minutes."]}}